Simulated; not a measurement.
{"formula": "Sr2AgSn", "space_group": "P4/mmm", "property": "Mössbauer parameters", "of": {"nucleus": "119Sn"}, "method": {"name": "r²SCAN", "program": "dft", "known_error": "In our tests its isomer shifts missed 27 measured ones by 0.12 mm/s on average, and its splittings were typically a quarter off, and too large for tin(II)."}, "notes": ["The parameters are for atoms at rest. Velocities are for the γ ray of 23.87 keV. The splitting has the sign of eQVzz, for the excited level's tabulated quadrupole moment Q of −132 mb (Stone, IAEA, INDC(NDS)-0833, 2021).", "The isomer shift is against CaSnO₃ or SnO₂, from the density at the nucleus by a straight line that is fitted to the measured shifts of 27 sites. How well it ranks similar crystals hasn't been tested.", "Spin–orbit coupling is left out, which can move the gradients at and beside Sn. In our tests it moved some heavy elements' by next to nothing, and Bi's in Bi₂Se₃ by over half."], "values": {"sites": {"Sn": {"isomer_shift_mm_per_s": 2.23, "quadrupole_splitting_mm_per_s": 1.72, "Vzz_1e21_V_per_m2": -20.8, "asymmetry": 0, "Vzz_axis": "along c"}}}, "structure": {"cell": {"a": 3.862, "c": 8.362}, "sites": [["Sr", "2g", 0, 0, 0.2417], ["Ag", "1c", 0.5, 0.5, 0], ["Sn", "1d", 0.5, 0.5, 0.5]], "relaxed_in": "r²SCAN", "starting_structure": "a calculated one from the Alexandria database"}, "ground_state": {"method": "r²SCAN", "program": "dft", "energy_above_hull_meV_per_atom": 114, "magnetic_order": "none"}, "notes_on_the_results": {"notes": ["By Löwdin's projections, Sn's valence shell holds 1.41 s and 2.90 p electrons, of which the p orbital along the axis of Vzz holds 1.16 electrons, and the two across it 0.87 each on average. These counts move charge from anions to cations, so they compare only between sites with like neighbours, and to about 0.03 electron. In our tests such counts followed large changes of a gradient, but not always those of about 10%. In a few test crystals an s electron was worth about +3.6 mm/s of shift, and a p electron −0.4.", "The remaining notes are on the crystal's structure and ground state.", "Another structure of this formula, one built by analogy with a form of Ca₂AgSn, in space group Fm-3m, lies 49 meV per atom below the crystal."]}, "run_times": {"this_property": ["r²SCAN single point with electric field gradients (4 atoms, 7,938 k-points): 7 s on 16 vCPUs (AMD EPYC).", "r²SCAN single point with electric field gradients (4 atoms, 3,150 k-points): 37 s on 4 vCPUs (Intel Xeon).", "r²SCAN single point (4 atoms, 1,690 k-points): 28 s on 4 vCPUs (Intel Xeon).", "Together these used 6.2 vCPU-minutes."]}}